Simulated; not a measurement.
{"title": "In in place of Si, by its depth in Si(111)-2×2 with adatoms", "sort": "surface segregation", "process": "epitaxy on Si from the vapour, or its doping, pretreatment or contamination", "equation": "In (deep) + Si (shallow) → In (shallow) + Si (deep)", "surface": "Si(111)-2×2 with adatoms: one adatom over a second-layer atom (the T4 site) and one rest atom in each 2×2 unit, as a model of the clean face's larger reconstruction. It is clean.", "series": [{"series": "surface segregation, as the dopant changes (crystal: Si; face: (111)-2×2 with adatoms; cover: none)", "what_changes": "the dopant", "here": "In"}, {"series": "surface segregation, as the face changes (dopant: In; crystal: Si; cover: none)", "what_changes": "the face", "here": "(111)-2×2 with adatoms"}, {"series": "surface segregation, as the crystal changes (dopant: In; face: (111)-2×2 with adatoms; cover: none)", "what_changes": "the crystal", "here": "Si"}], "method": {"slab": "The slab has 10 atomic layers, and was built at the bulk's r²SCAN+rVV10 lattice constants. Its lowest two layers are held, as is the underside's ending of H. The top's reconstruction and cover were chosen, and weren't tested against others. The dopant was relaxed from the lattice's sites. No other form, such as an interstitial, was searched for. For this record DFT relaxed all but the 36 held atoms of the slab's 135 (InSi₁₂₂H₁₂), in a periodic cell of 13.31 by 13.31 Å at 60° (1.54 nm²) that is 27.5 Å high.", "dft": "Plane-wave PAW DFT in our DFT code, with a cutoff of 510 eV (around which the plane waves fade out), a 2×2 mesh of k-points shifted from Γ by 0.5 and 0.5 of a step, Gaussian smearing of 0.02 eV and a dipole correction. Structures were converged on r²SCAN+rVV10's own forces, to 0.03 eV/Å unless a doubt says otherwise, by our optimiser, in which a learned potential only chooses the next point. Each energy is then a single point with a search for lower electronic states, magnetic ones included. The values in HSE06-D3(BJ), rev-vdW-DF2 and RPBE are such single points on r²SCAN+rVV10's structures, and not those methods' own minima or saddles. RPBE has no dispersion term, so can put a state that dispersion binds, as it does a large adsorbed molecule, far too high.", "search": "Each slab was relaxed by DFT from the built lattice, with no search for rebuilt forms, so a lower form may exist.", "warnings": "The optimiser's points go through the program's interface for dynamics, which can warn of a trajectory's energy whenever the search jumps to an unrelated structure. A real change of electronic state at a given structure shows against its single point, and is then listed as a doubt."}, "known_errors": ["This sort of step missed our check against measurements. Against 6 measured segregation enthalpies on Si(001) and Ge(001), r²SCAN+rVV10 was off by 0.29 eV on average (53% of their mean size), and too low in 4. On the same structures the error was 0.30 eV (53%) in HSE06-D3(BJ), 0.26 eV (47%) in rev-vdW-DF2, 0.28 eV (51%) in RPBE. Of 9 differences over 0.3 eV between those cases, r²SCAN+rVV10 had the right sign in 8, and was off by 0.39 eV (72%) on average. The references are all one laboratory's, from growth that may not have reached equilibrium, and no compound was checked.", "On our structures, mostly of non-metals, VASP's single points repeated 133 of r²SCAN+rVV10's barriers to 0.008 eV on average (1% of their mean size), and 159 reaction energies to 0.012 eV (1%). A finer k-mesh moved such values by under 0.01 eV on average (under 1%), and by 0.17 eV at most.", "Segregation energies can depend more on the k-mesh than that average, where the dopant gives a carrier. A dopant can also give its carrier to the surface's own states, and its energy then needn't have levelled off by the deep reference's layer.", "Energies are electronic ones, extrapolated to no smearing, with no zero-point, thermal or entropy terms and no spin–orbit coupling. They hold for this slab and coverage, and the slab's size wasn't varied for this case."], "doubts": ["Some of these results are doubtful; see the notes after them."], "values": [{"quantity": "segregation energy to an adatom's place", "definition": "The neutral slab's energy with the In atom there, less that with it in the sixth atomic layer, so it's negative where the shallower site is favoured. There is one In atom to 154 Å² of the face, so neither state is the dilute bulk's. Where a layer has several such sites, the lowest counts.", "eV": {"r²SCAN+rVV10": -1.92, "HSE06-D3(BJ)": -1.98, "rev-vdW-DF2": -1.96, "RPBE": -2.06}, "agreement": "The slab's 3 methods with dispersion agree on the sign, and span 0.06 eV, or 3% of r²SCAN+rVV10's value. RPBE, without dispersion, has the same sign as r²SCAN+rVV10."}, {"quantity": "segregation energy to the top atomic layer (a site that bears an adatom)", "definition": "As for the value before, at this site.", "eV": {"r²SCAN+rVV10": -1.27, "HSE06-D3(BJ)": -1.39, "rev-vdW-DF2": -1.16, "RPBE": -1.22}, "agreement": "The slab's 3 methods with dispersion agree on the sign, and span 0.23 eV, or 18% of r²SCAN+rVV10's value. RPBE, without dispersion, has the same sign as r²SCAN+rVV10."}, {"quantity": "segregation energy to the top atomic layer (a threefold site)", "definition": "As for the value before, at this site.", "eV": {"r²SCAN+rVV10": -0.82, "HSE06-D3(BJ)": -0.95, "rev-vdW-DF2": -0.82, "RPBE": -0.89}, "agreement": "The slab's 3 methods with dispersion agree on the sign, and span 0.13 eV, or 16% of r²SCAN+rVV10's value. RPBE, without dispersion, has the same sign as r²SCAN+rVV10."}, {"quantity": "segregation energy to the second atomic layer", "definition": "As for the value before, at this site.", "eV": {"r²SCAN+rVV10": -0.68, "HSE06-D3(BJ)": -0.71, "rev-vdW-DF2": -0.63, "RPBE": -0.67}, "agreement": "The slab's 3 methods with dispersion agree on the sign, and span 0.08 eV, or 12% of r²SCAN+rVV10's value. RPBE, without dispersion, has the same sign as r²SCAN+rVV10."}, {"quantity": "segregation energy to the third atomic layer", "definition": "As for the value before, at this site.", "eV": {"r²SCAN+rVV10": -0.49, "HSE06-D3(BJ)": -0.52, "rev-vdW-DF2": -0.47, "RPBE": -0.49}, "agreement": "The slab's 3 methods with dispersion agree on the sign, and span 0.05 eV, or 10% of r²SCAN+rVV10's value. RPBE, without dispersion, has the same sign as r²SCAN+rVV10."}], "notes": ["HSE06-D3(BJ)'s values are less sure, since the program warned of the state “In in the top atomic layer (a threefold site)” (dispersion reference change)."], "states": {"about": "All of these are r²SCAN+rVV10's, unless a key names another method. An atom's number is its place in the cell, and a bonded neighbour is any atom within about 1.3 times the sum of the covalent radii, which at a saddle can be a mere contact. Bader's charges are left out where their basins were doubtful, and on a slab with covalent bonds between like atoms, where their signs can mislead. Löwdin's are on another scale, and are too positive by the electrons that their orbitals miss, as their mean shows. Atoms' moments are Hirshfeld's. A slab's gap and edges are those of the whole thin slab at its k-points, surface states and underside included, so they aren't the material's own. Those points omit Γ, so they can overstate even the slab's gap, and serve only to compare states. The dipole is the whole cell's, and is positive where its positive end is on top.", "each": [{"state": "In in an adatom's place", "formula": "InSi₁₂₂H₁₂", "forms_relaxed_by_dft": 1, "bonded_neighbours_Å": {"In134": "Si4 2.77, Si16 2.77, Si2 2.78, Si6 2.78"}, "loewdin_charges_e": {"In134": 0.16, "mean of all atoms": 0.04}, "moments_muB": {"cell": 1.0, "Si3": 0.59}, "gap_eV": {"r²SCAN+rVV10": 0.67, "HSE06-D3(BJ)": 0.97}, "band_edges_from_the_vacuum_eV": {"r²SCAN+rVV10": {"highest_filled": -4.88, "lowest_empty": -4.21}, "HSE06-D3(BJ)": {"highest_filled": -4.97, "lowest_empty": -4.0}}, "dipole_e_Å": -0.06, "positions_Å": "Si2 8.94 0.04 20.83; Si4 12.17 1.92 20.79; Si6 8.94 3.81 20.84; Si16 9.99 1.93 19.79; In134 10.04 1.92 22.56"}, {"state": "In in the top atomic layer (a site that bears an adatom)", "formula": "InSi₁₂₂H₁₂", "forms_relaxed_by_dft": 1, "bonded_neighbours_Å": {"In6": "Si20 2.56, Si17 2.57, Si134 2.63, Si16 2.80"}, "loewdin_charges_e": {"In6": 0.15, "mean of all atoms": 0.04}, "moments_muB": {"cell": 1.0, "Si3": 0.58}, "gap_eV": {"r²SCAN+rVV10": 0.68, "HSE06-D3(BJ)": 0.98}, "band_edges_from_the_vacuum_eV": {"r²SCAN+rVV10": {"highest_filled": -4.99, "lowest_empty": -4.31}, "HSE06-D3(BJ)": {"highest_filled": -5.11, "lowest_empty": -4.13}}, "dipole_e_Å": -0.16, "positions_Å": "In6 8.97 3.78 20.86; Si16 10.20 1.57 19.66; Si17 6.51 3.84 20.13; Si20 10.23 5.91 20.17; Si134 10.09 1.76 22.10"}, {"state": "In in the top atomic layer (a threefold site)", "formula": "InSi₁₂₂H₁₂", "forms_relaxed_by_dft": 1, "bonded_neighbours_Å": {"In3": "Si15 2.48, Si17 2.48, Si14 2.48"}, "loewdin_charges_e": {"In3": 0.26, "mean of all atoms": 0.04}, "moments_muB": {"cell": 1.0, "Si135": 0.33}, "gap_eV": {"r²SCAN+rVV10": 0.22, "HSE06-D3(BJ)": 0.47}, "band_edges_from_the_vacuum_eV": {"r²SCAN+rVV10": {"highest_filled": -4.49, "lowest_empty": -4.28}, "HSE06-D3(BJ)": {"highest_filled": -4.57, "lowest_empty": -4.1}}, "dipole_e_Å": -0.13, "positions_Å": "In3 5.55 1.92 20.62; Si14 6.76 -0.19 20.15; Si15 3.11 1.95 20.17; Si17 6.75 4.05 20.17"}, {"state": "In in the second atomic layer", "formula": "InSi₁₂₂H₁₂", "forms_relaxed_by_dft": 2, "bonded_neighbours_Å": {"In17": "Si3 2.50, Si7 2.54, Si6 2.54, Si29 2.66"}, "loewdin_charges_e": {"In17": -0.04, "mean of all atoms": 0.04}, "moments_muB": {"cell": 1.0, "Si3": 0.57}, "gap_eV": {"r²SCAN+rVV10": 0.77, "HSE06-D3(BJ)": 1.08}, "band_edges_from_the_vacuum_eV": {"r²SCAN+rVV10": {"highest_filled": -5.0, "lowest_empty": -4.23}, "HSE06-D3(BJ)": {"highest_filled": -5.1, "lowest_empty": -4.03}}, "dipole_e_Å": -0.14, "positions_Å": "Si3 5.44 1.74 21.06; Si6 9.15 3.75 20.87; Si7 5.32 5.95 20.87; In17 6.65 3.84 20.42; Si29 6.66 3.84 17.76"}, {"state": "In in the third atomic layer", "formula": "InSi₁₂₂H₁₂", "forms_relaxed_by_dft": 2, "bonded_neighbours_Å": {"In29": "Si43 2.54, Si40 2.54, Si41 2.54, Si17 2.62"}, "loewdin_charges_e": {"In29": -0.01, "mean of all atoms": 0.04}, "moments_muB": {"cell": 1.0, "Si3": 0.5}, "gap_eV": {"r²SCAN+rVV10": 0.54, "HSE06-D3(BJ)": 0.81}, "band_edges_from_the_vacuum_eV": {"r²SCAN+rVV10": {"highest_filled": -4.82, "lowest_empty": -4.27}, "HSE06-D3(BJ)": {"highest_filled": -4.88, "lowest_empty": -4.08}}, "dipole_e_Å": -0.04, "positions_Å": "Si17 6.65 3.84 20.54; In29 6.66 3.86 17.92; Si40 7.77 1.82 16.87; Si41 4.35 3.79 16.87; Si43 7.84 5.90 16.97"}, {"state": "In in the sixth atomic layer", "formula": "InSi₁₂₂H₁₂", "forms_relaxed_by_dft": 2, "bonded_neighbours_Å": {"In66": "Si55 2.52, Si52 2.52, Si54 2.52, Si78 2.52"}, "loewdin_charges_e": {"In66": -0.07, "mean of all atoms": 0.04}, "moments_muB": {"cell": 1.0, "Si11": 0.57}, "gap_eV": {"r²SCAN+rVV10": 0.4, "HSE06-D3(BJ)": 0.67}, "band_edges_from_the_vacuum_eV": {"r²SCAN+rVV10": {"highest_filled": -4.67, "lowest_empty": -4.27}, "HSE06-D3(BJ)": {"highest_filled": -4.74, "lowest_empty": -4.07}}, "dipole_e_Å": 0.2, "positions_Å": "Si52 7.66 1.79 14.60; Si54 11.27 3.87 14.60; Si55 7.69 5.90 14.68; In66 8.87 3.85 13.83; Si78 8.88 3.84 11.31"}]}, "notes_on_the_results": {"doubts": ["In the deep reference an unpaired carrier is trapped on Si11, 9.7 Å from the dopant. So that is no neutral dopant in the bulk, and each value depends on the reference's depth, through the two charges' attraction."]}, "run_times": ["r²SCAN+rVV10 relaxation in our DFT code, with the learned potential PET-MAD choosing the steps, 9 runs (135 atoms): 359 to 3,739 s each on 16 vCPUs (AMD EPYC, Intel Xeon).", "r²SCAN+rVV10 single point in our DFT code, with a search for lower electronic states, 9 runs (135 atoms): 190 to 375 s each on 16 vCPUs (AMD EPYC, Intel Xeon).", "rev-vdW-DF2 single point in our DFT code, with a search for lower electronic states, 6 runs (135 atoms): 153 to 455 s each on 16 vCPUs (AMD EPYC, Intel Xeon).", "RPBE single point in our DFT code, with a search for lower electronic states, 6 runs (135 atoms): 101 to 204 s each on 16 vCPUs (AMD EPYC, Intel Xeon).", "HSE06-D3(BJ) single point in our DFT code, with a search for lower electronic states, 6 runs (135 atoms): 21 to 34 s each on one H100."]}